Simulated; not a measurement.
{"formula": "NiRu3Al4", "space_group": "Pmmm", "property": "electron–phonon coupling and superconductivity", "method": {"name": "Harmonic phonons and their coupling to the electrons by linear response in r²SCAN, without spin–orbit coupling, and then the isotropic Eliashberg equations, with an assumed μ* of 0.13, the conventional value (arXiv:cond-mat/9604124), which we take at the phonons' root mean square energy", "program": "dft", "known_error": "In our tests on 39 superconductors it gave 0.3 to 5.5 times the measured transition temperature, and typically 1.3 times, on 20 its λ was typically 1.5 times the value inferred from experiment, and a few metals that hardly superconduct, or don't, got transitions of up to 12 K."}, "notes": ["The mesh of phonons stands for a supercell 12 Å wide. The electrons' smearing of 0.4 eV, with which the phonons were calculated, can hide a weak charge-density wave. For the sums over the Fermi surface, the phonons and their coupling were interpolated onto a much denser mesh.", "A transition temperature of zero means that none was found down to 0.1 K."], "structure": {"cell": {"a": 3.009, "b": 4.14, "c": 8.295}, "sites": [["Ni", "1a", 0, 0, 0], ["Ru", "1c", 0, 0, 0.5], ["Ru", "2r", 0, 0.5, 0.2397], ["Al", "1f", 0.5, 0.5, 0], ["Al", "1h", 0.5, 0.5, 0.5], ["Al", "2s", 0.5, 0, 0.25]], "relaxed_in": "r²SCAN", "starting_structure": "a calculated one from the Alexandria database"}, "values": {"electron_phonon_coupling_lambda": 0.24, "lambda_by_the_element_that_moves": {"Ni": 0.03, "Ru": 0.13, "Al": 0.07}, "three_lowest_branches_share_of_lambda_percent": 24, "most_strongly_coupled_share_of_the_zone_that_gives_half_of_lambda_percent": 34, "superconducting_temperature_K": 0.0, "superconducting_temperature_at_other_mu_star_K": {"0.10": 0, "0.16": 0}, "superconducting_temperature_anisotropic_K": 0.0, "sommerfeld_coefficient_with_phonon_enhancement_mJ_per_K2_per_mol_of_formula_units": 12, "states_of_both_spins_at_fermi_level_per_eV_per_atom": 0.51, "plasma_energy_eV": 5.4, "root_mean_square_fermi_speed_1e6_m_per_s": 0.53, "coupling_weighted_logarithmic_mean_phonon_energy_meV": 23, "coupling_weighted_root_mean_square_phonon_energy_meV": 27, "lambda_times_mean_square_phonon_energy_meV2": 170, "phonon_energy_below_which_half_of_lambda_lies_meV": 22, "highest_phonon_energy_meV": 51}, "ground_state": {"method": "r²SCAN", "program": "dft", "energy_above_hull_meV_per_atom": 6, "magnetic_order": "none"}, "notes_on_the_results": {"notes": ["With an eighth of the points on the mesh for the Fermi surface, λ comes out within 1%. The density of states on the mesh for the Fermi surface is 4% below the converged one, so λ is probably about as much too low. The figure that is given for the states at the Fermi level is the converged one, and not the mesh's. The phonons' own mesh wasn't refined. At q = (0, 0, 0.5), q = (0, 0.5, 0), q = (0, 0.5, 0.5), q = (0.5, 0, 0), q = (0.5, 0.5, 0) and q = (0.5, 0.5, 0.5) in the reciprocal axes of the cell that is given, where a distortion would double the primitive cell, the phonons are merely interpolated, so an instability there could be missed."]}, "run_times": {"this_property": ["r²SCAN single point, 2 runs (8 atoms): 4 s (80 k-points) and 9 s (840 k-points) on 4 vCPUs (Intel Xeon 6975P-C).", "r²SCAN relaxation (8 atoms, 378 k-points, 3 steps): 13 s on 4 vCPUs (Intel Xeon 6975P-C).", "r²SCAN DFPT electron–phonon coupling with its ground state, Boltzmann resistivity and Eliashberg equations (8 atoms, 486 k-points, 18-point q-mesh, 9,216-point fine k- and q-mesh): 20 min on 60 vCPUs (AMD EPYC).", "Together these used 20 vCPU-hours."]}}